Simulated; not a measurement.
{"formula": "ScMgRh4In2", "space_group": "P4/mmm", "property": "relaxed structure and formation energy", "method": {"name": "r²SCAN", "program": "dft", "known_error": "On alloys and other crystals with few anions or none in our tests, it missed measured formation enthalpies by 0.05 eV per atom and volumes by 1.5% on average. Its competing phases and elements may have used any of our builds. Put on one zero, their energies agreed within 0.13 meV per atom in nine of ten, but about one magnetic run in fifty ended in another state."}, "notes": ["A learned potential took the relaxation's first steps, and DFT finished it. No distortion of lower symmetry was looked for, except any that an order of spins or orbitals brings, so the crystal may be unstable against one.", "The hull is built from a list of measured and predicted phases of these elements, in the same method. Most of those were relaxed by a learned potential and then loosely by DFT, which in a few left the potential's cell as it was.", "In our tests the cohesive energies of 22 transition metals missed by 0.4 eV per atom on average, and a compound carries its elements' errors in proportion.", "The states at the Fermi level are averaged over about 0.1 eV.", "A label such as In1 counts that element's sites, in the structure's order.", "The formation energy is relative to hcp Sc (ferromagnetic in r²SCAN, unlike the real metal; the moments lower that metal by about 40 meV per Sc atom), hcp Mg, fcc Rh and tetragonal In.", "Our list of phases has no other structure of this formula, so none was compared."], "structure": {"cell": {"a": 4.48, "c": 6.358}, "sites": [["Sc", "1a", 0, 0, 0], ["Mg", "1d", 0.5, 0.5, 0.5], ["Rh", "4i", 0, 0.5, 0.2524], ["In", "1b", 0, 0, 0.5], ["In", "1c", 0.5, 0.5, 0]], "relaxed_in": "r²SCAN", "before_relaxation": {"source": "a calculated one from the Open Quantum Materials Database", "space_group": "P4/mmm", "cell": {"a": 4.515, "c": 6.402}, "sites": [["Sc", "1a", 0, 0, 0], ["Mg", "1d", 0.5, 0.5, 0.5], ["Rh", "4i", 0, 0.5, 0.2525], ["In", "1b", 0, 0, 0.5], ["In", "1c", 0.5, 0.5, 0]]}}, "values": {"formation_energy_eV_per_atom": -0.777, "energy_above_hull_meV_per_atom": 0, "cohesive_energy_eV_per_atom": 4.81, "band_gap_eV": 0.0, "states_at_fermi_level_per_eV_per_atom": 0.22, "unenhanced_sommerfeld_coefficient_mJ_per_K2_per_mol_of_atoms": 0.52, "density_g_per_cm3": 9.25, "volume_Å3_per_atom": 15.95, "magnetic_order": "none", "dimensions_of_bonding": 3, "is_polar": false, "nearest_neighbours_Å": {"Mg–Rh": 2.74, "Rh–In": 2.74, "Sc–Rh": 2.76}, "neighbours": {"Sc": "8 Rh at 2.76 Å and 6 In (4 at 3.17 and 2 at 3.18 Å)", "Mg": "8 Rh at 2.74 Å and 6 In (4 at 3.17 and 2 at 3.18 Å)", "Rh": "2 Mg at 2.74 Å, 4 In (2 at 2.74 and 2 at 2.76 Å), 2 Sc at 2.76 Å and 6 Rh (1 at 3.15, 4 at 3.17 and 1 at 3.21 Å)", "In1": "8 Rh at 2.74 Å, 4 Mg at 3.17 Å and 2 Sc at 3.18 Å", "In2": "8 Rh at 2.76 Å, 4 Sc at 3.17 Å and 2 Mg at 3.18 Å"}, "lowest_mixture_of_other_formulas": [{"formula": "MgRh2In", "space_group": "Fm-3m", "share_of_atoms": 0.5, "formation_energy_eV_per_atom": -0.602, "structure_is_from": "the Materials Project"}, {"formula": "ScRh2In", "space_group": "Fm-3m", "share_of_atoms": 0.5, "formation_energy_eV_per_atom": -0.926, "structure_is_from": "the Materials Project"}], "energy_above_that_mixture_meV_per_atom": -13}, "notes_on_the_results": {"notes": ["No lower state came from starting with parallel spins."]}, "run_times": {"relaxation_and_ground_state": ["The learned potential PET-MAD, first guess at the structure, which DFT may not use (8 atoms): 18 s on 4 vCPUs (AMD EPYC).", "r²SCAN single point, 5 runs (8 atoms): from 7 s (256 k-points, light settings) to 13 s (256 k-points, spin-polarised, light settings) on 4 vCPUs (AMD EPYC), summing to 53 s.", "r²SCAN relaxation (8 atoms, 294 k-points, 4 steps): 16 s on 4 vCPUs (AMD EPYC).", "r²SCAN single point with band energies (8 atoms, 360 k-points, bands at 186 k-points): 14 s on 4 vCPUs (AMD EPYC).", "Together these used 6.7 vCPU-minutes."]}}